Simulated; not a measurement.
{"formula": "CoIrPt6", "space_group": "I4/mmm", "property": "magnetocrystalline anisotropy and orbital moments", "method": {"name": "r²SCAN with spin–orbit coupling, in the projected form, by second variation, summed by tetrahedra", "program": "dft", "known_error": "On 20 ferromagnetic metals in our tests, given their measured structures and orders, it had the measured easy direction for 16 and the anisotropy constant within a factor of two for 10, but another order can reverse its sign. r²SCAN has no unique form for spins that can tilt. On 60 random magnets with small cells, in the DFT code but with smearing, older PAW data and coarser k-meshes, the spin–orbit part in its multicollinear form, which we trust less, differed from the projected form's by a median of 21%, and had the other sign for 6. In the projected form, second variation came within 10% of self-consistent runs for 56 of the 58 of those that had both."}, "notes": ["The anisotropy is for 0 K, and includes the dipolar energy. We haven't tested the orbital moments against measurements.", "An element's sites are numbered as they come in the structure.", "The remaining notes are on the crystal's structure and ground state.", "r²SCAN puts the magnetic metals Cr, Fe and Co too low in energy beside many of their compounds, so one that has been made can seem unstable, most of all where that element is among its competing phases.", "r²SCAN can give a metal moments that are too large, or that the real one lacks, and can choose the wrong order."], "caution": "Some of these results are doubtful; see the notes after them.", "values": {"anisotropy_constant_MJ_per_m3": 0.032, "anisotropy_energy_meV_per_magnetic_atom": 0.023, "easy_axis": "c", "direction_is_clear_of_the_k_point_error": false, "orbital_moments_μB": {"spins along c": {"Co": 0.049, "Ir": 0.096, "Pt1": 0.014, "Pt2": 0.033}, "spins along a": {"Co": 0.033, "Ir": 0.044, "Pt1": 0.028, "Pt2": 0.033}}}, "structure": {"cell": {"a": 3.867, "c": 15.747}, "sites": [["Co", "2a", 0, 0, 0], ["Ir", "2b", 0, 0, 0.5], ["Pt", "4e", 0, 0, 0.2529], ["Pt", "8g", 0, 0.5, 0.1185]], "relaxed_in": "r²SCAN", "starting_structure": "a calculated one from the Alexandria database"}, "ground_state": {"method": "r²SCAN", "program": "dft", "energy_above_hull_meV_per_atom": 25, "magnetic_order": "antiferromagnetic"}, "notes_on_the_results": {"notes": ["In the calculated order, spins are parallel out to 7.73 Å, and opposed in all of the Co–Co pairs at 8.33 Å and in none at 8.65 Å. The real crystal's pattern can be another.", "Spin–orbit coupling is added to the collinear state by second variation. In r²SCAN the spin moments within atomic spheres are Co ±2.35, Ir ±0.36, Pt1 ±0.03, Pt2 ±0.14 μB. The magnetic atoms are taken to be those of Co.", "The easy axis comes out as c. Spins at right angles to it, along a, cost 0.023 meV per magnetic atom more, so K = 0.032 MJ/m³, to within about 0.244 from the k-points and how they are summed. K is too near its error, so which direction is easier isn't settled.", "In meV per magnetic atom, the energy along a less that along c is made of +0.44 from spin–orbit coupling in second variation with smearing, −0.36 from removing the smearing and −0.06 from the dipolar fields between the atoms (without a sample's shape). Half the change in each element's spin–orbit energy is Co +0.79, Ir −0.89, Pt +0.75. That splits what two elements cause together equally between them, and would add up to the first part if second order were exact. The shares leave out what removing the smearing adds, so they are at best a rough guide to which element causes the anisotropy.", "Orbital moments are means over a site's atoms, projected on orthogonalised (Löwdin) atomic orbitals, in second variation, and positive where parallel to the atom's spin.", "The elements' parts nearly cancel, so second variation may be far off a self-consistent result.", "The dipolar part is summed over the spin density of the run without spin–orbit coupling. It leaves out each atom's field on itself, taking an atom to be all the points that lie nearest to it.", "In its projected form, r²SCAN sees the spin density only along the direction that is being tested, so a tilt of the spins away from that direction has no exchange field.", "By the DFT code's own check, second variation's spin–orbit part may be off even in sign, through terms of higher order in the coupling or too coarse a k-mesh.", "The finest k-mesh has 5,400 points. The directions' energies are summed on it by tetrahedra, which have no smearing but converge more slowly with the k-mesh. The density, the spin and orbital moments and the elements' shares have a Gaussian smearing of 0.1 eV. The PAW data and the cutoff, of 627 eV, are the defaults of the DFT code."]}, "run_times": {"this_property": ["r²SCAN single point (16 atoms, 200 k-points, spin-polarised): 32 s on 8 vCPUs (Intel Xeon).", "NumPy and SciPy, dipolar sum over the spin density: 15 s on 8 vCPUs (Intel Xeon).", "r²SCAN single point with force-theorem magnetic anisotropy, continued from the converged state, 2 runs (16 atoms, 200 k-points, spin-polarised): 8.2 min (1,600-point k-mesh for the non-self-consistent bands) and 28 min (5,400-point k-mesh for the non-self-consistent bands) on 8 vCPUs (Intel Xeon).", "Together these used 4.9 vCPU-hours."]}}